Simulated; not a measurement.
{"formula": "LaAgO2", "space_group": "P6_3/mmc", "property": "lattice thermal conductivity", "of": {"temperature_K": 600}, "method": {"name": "the phonons' Boltzmann equation with three-phonon, four-phonon and isotope scattering, and wave-like tunnelling between branches, on forces from r²SCAN", "program": "The DFT code, phono3py 4.13 and FourPhonon 1.3, with our own scripts for the force constants", "known_error": "In our test of r²SCAN near 300 K on 7 crystals with such strongly damped phonons, it was typically a factor of 1.4 from the measured value, and mostly too low."}, "notes": ["The crystal is taken as perfectly ordered, and any mixing of its elements on one kind of site, as in a solid solution, would usually lower the conductivity, and greatly if their masses differ widely.", "The conductivity is a mean over directions, for the perfect lattice as it is at 0 K, whether or not that survives to this temperature.", "The force constants were fitted to the forces in 78 randomly displaced supercells, with Born charges found by perturbation theory with r²SCAN.", "The strongest bonds set the cubic forces' share, which says little of a loosely held atom.", "The carriers' medians are weighted by the heat that each mode carries, and that of the free path needn't be the product of the other two. These medians follow whichever modes still carry the heat, so more scattering can raise them.", "Branches are counted from the lowest at each wavevector.", "The phonons' mesh has 1,445 wavevectors, and a listed mode's share of the heat is that of all its equivalent wavevectors together. The modes nearest Γ also stand for the longer waves that the mesh misses, so their shares, and those of the lowest frequencies, depend on the mesh. The four-phonon rates are sampled at random, so the lifetime and share of a mode that is scattered mostly that way can be far off.", "Tunnelling between branches is in the conductivity, and is left out of the shares of the heat and of the medians.", "Wavevectors q are in the reciprocal axes of the conventional cell.", "The remaining notes are on the crystal's structure and ground state.", "r²SCAN puts Cu's and Ag's filled d levels too high, so such a compound's gap is typically 0.8 to 1.5 eV too narrow, and can close."], "caution": "Some of these results are doubtful; see the notes after them.", "structure": {"cell": {"a": 3.82, "c": 12.306}, "sites": [["Ag", "2c", "1/3", "2/3", 0.25], ["La", "2a", 0, 0, 0], ["O", "4f", "1/3", "2/3", 0.0843]], "relaxed_in": "r²SCAN", "starting_structure": "a calculated one from the Materials Project"}, "values": {"conductivity_W_per_m_K": 4.7, "conductivity_by_axis_W_per_m_K": {"a": 4.2, "b": 4.2, "c": 5.7}, "isotopically_pure_conductivity_W_per_m_K": 4.7, "conductivity_in_100_nm_grains_W_per_m_K": 3.3, "conductivity_by_axis_within_one_100_nm_grain_W_per_m_K": {"a": 2.9, "b": 2.9, "c": 4.1}, "frequency_below_which_heat_is_carried_in_100_nm_grains_cm-1": {"50%": 51, "90%": 169}, "percent_of_heat_by_the_lowest_three_branches_in_100_nm_grains": 48, "lattice_thermal_diffusivity_mm2_per_s": 2.3, "isochoric_heat_capacity_MJ_per_m3_K": 2.05, "heat_carriers": {"median_free_path_nm": 37, "median_speed_km_per_s": 2.5, "median_lifetime_ps": 14, "percent_of_heat_capacity_that_carries_half_the_heat": 1.4}, "frequency_below_which_heat_is_carried_cm-1": {"50%": 42, "90%": 137}, "percent_of_heat_by_frequency_cm-1": {"0 to 25": 14, "25 to 50": 49, "50 to 75": 13, "75 to 100": 8, "100 to 125": 5, "125 to 150": 3, "150 to 175": 2, "175 to 200": 1, "200 to 225": 0, "over 225": 5}, "percent_of_heat_by_branch": {"1": 22, "2": 24, "3": 12, "4": 8, "5": 9, "6": 4, "7 to 24": 21}, "modes_that_carry_the_most_heat": [{"branch": 2, "at": "q = (1/17, 0, 1/5)", "equivalent_wavevectors": 12, "frequency_cm-1": 23, "speed_km_per_s": 2.8, "lifetime_ps": 74, "percent_of_heat": 4.4}, {"branch": 2, "at": "q = (1/17, 0, 0)", "equivalent_wavevectors": 6, "frequency_cm-1": 16, "speed_km_per_s": 2.6, "lifetime_ps": 120, "percent_of_heat": 3.5}, {"branch": 1, "at": "q = (1/17, 1/17, 1/5)", "equivalent_wavevectors": 12, "frequency_cm-1": 27, "speed_km_per_s": 3.6, "lifetime_ps": 37, "percent_of_heat": 3.1}, {"branch": 1, "at": "q = (1/17, 0, 1/5)", "equivalent_wavevectors": 12, "frequency_cm-1": 17, "speed_km_per_s": 2.5, "lifetime_ps": 58, "percent_of_heat": 2.7}, {"branch": 1, "at": "q = (2/17, 1/17, 1/5)", "equivalent_wavevectors": 24, "frequency_cm-1": 29, "speed_km_per_s": 3.4, "lifetime_ps": 20, "percent_of_heat": 2.6}, {"branch": 1, "at": "q = (2/17, 0, 1/5)", "equivalent_wavevectors": 12, "frequency_cm-1": 27, "speed_km_per_s": 3.7, "lifetime_ps": 27, "percent_of_heat": 2.2}, {"branch": 5, "at": "q = (0, 0, 1/5)", "equivalent_wavevectors": 2, "frequency_cm-1": 31, "speed_km_per_s": 5.6, "lifetime_ps": 46, "percent_of_heat": 2.2}, {"branch": 4, "at": "q = (1/17, 0, 1/5)", "equivalent_wavevectors": 12, "frequency_cm-1": 37, "speed_km_per_s": 4.5, "lifetime_ps": 13, "percent_of_heat": 2.1}], "heat_capacity_weighted_anharmonic_linewidth_percent_of_frequency": 5.8, "cubic_forces_at_classical_thermal_displacements_percent_of_harmonic": 28, "four_phonon_percent_of_heat_carrying_phonons_scattering": 23, "tunnelling_percent_of_conductivity": 4}, "ground_state": {"method": "r²SCAN", "program": "dft", "energy_above_hull_meV_per_atom": 23, "magnetic_order": "none"}, "notes_on_the_results": {"notes": ["The conductivity would be 33% higher without four-phonon scattering, and 2% lower in the relaxation-time approximation.", "Our own correction for the longest sound waves, which phono3py's mesh samples poorly, gives 8% of the conductivity.", "The grains' walls are taken to scatter every phonon. The conductivity in grains includes 0.21 W/(m K) of tunnelling, which was calculated again with the walls' scattering added to the modes' widths. The values by axis within one grain include tunnelling.", "Tunnelling isn't calculated again for the mean values without four-phonon scattering and with one isotope of each element, but is held at 0.20 W/(m K).", "By the fitted force constants, the lowest optical mode at Γ is 26 cm⁻¹, moving the atoms mostly perpendicular to c, with 82% of its kinetic energy on La and 18% on O; and the lowest mode of the waves that double the cell, at A, is 17 cm⁻¹, moving the atoms mostly perpendicular to c, with 61% of its kinetic energy on La, 25% on Ag and 14% on O. Under 40 cm⁻¹ the fit can be off by tens of cm⁻¹, and can hide a weak instability. A mode can be low because its atoms are heavy, so these shares needn't show which atom is held most loosely.", "At 600 K its phonons are strongly damped. Heat then also shifts their frequencies, which is left out, and can change the value by a third or more.", "A separate calculation of its harmonic spectrum, by frozen waves, found no imaginary mode at its own wavevectors."]}, "run_times": {"this_property": ["Drawing of randomly displaced supercells: 1 s on 4 vCPUs (AMD EPYC).", "r²SCAN single point, 80 runs: from 6 s (24 atoms, 4 k-points) to 21 s (32 atoms, 8 k-points) on 4 vCPUs, summing to 19 min.", "r²SCAN single point, 2 runs (40 atoms, 10 k-points): 11 to 14 s each on 16 vCPUs (AMD EPYC).", "r²SCAN DFPT permittivity and Born charges with their ground state (8 atoms, 72 k-points, further k-points of its own for the field's response): 17 s on 4 vCPUs (Intel Xeon).", "phono3py and FourPhonon, phonon Boltzmann transport with three-phonon scattering and randomly sampled four-phonon processes, after a fit of force constants to given forces (8 atoms, 1,445 three-phonon q-points): 2.7 min on 16 vCPUs (AMD EPYC).", "Together these used 2.1 vCPU-hours."]}}